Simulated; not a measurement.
{"formula": "La2Pt4ZnGa3", "space_group": "P-4m2", "property": "electric field gradients and quadrupole couplings", "method": {"name": "r²SCAN", "program": "our DFT code", "known_error": "In our tests on 74 crystals, 83 quadrupole couplings of various elements lay typically 10% from the measured ones, and within 25% four times in five, though small ones can be far off."}, "notes": ["The gradients are for atoms at rest. Vzz is the tensor's principal value of largest size. A coupling is the size of eQVzz/h, for the isotope's tabulated quadrupole moment Q (Stone, IAEA, INDC(NDS)-0833, 2021). A site's number counts its element's sites in the structure's order. The gradients are calculated with harder PAW data than usual, which can change the gradients at elements other than Pt by about a tenth.", "Spin–orbit coupling is left out, which can move the gradients at and beside Pt. In our tests it moved some heavy elements' by next to nothing, and Bi's in Bi₂Se₃ by over half."], "caution": "Some of these results are doubtful; see the notes after them.", "values": {"sites": {"La": {"Vzz_1e21_V_per_m2": -4.17, "asymmetry": 0.81, "isotope": "139La", "quadrupole_coupling_size_MHz": 20.8, "highest_NQR_line_MHz": 4.14}, "Zn": {"Vzz_1e21_V_per_m2": 0.21, "asymmetry": 0.0, "isotope": "67Zn", "quadrupole_coupling_size_MHz": 0.611, "highest_NQR_line_MHz": 0.183}, "Ga1": {"Vzz_1e21_V_per_m2": -3.79, "asymmetry": 0.0, "isotope": "69Ga", "quadrupole_coupling_size_MHz": 15.7, "highest_NQR_line_MHz": 7.83}, "Ga2": {"Vzz_1e21_V_per_m2": -3.68, "asymmetry": 0.11, "isotope": "69Ga", "quadrupole_coupling_size_MHz": 15.2, "highest_NQR_line_MHz": 7.62}}}, "structure": {"cell": {"a": 4.26, "c": 10.694}, "sites": [["La", "2g", 0, 0.5, 0.2538], ["Pt", "1a", 0, 0, 0], ["Pt", "1b", 0.5, 0.5, 0], ["Pt", "2g", 0, 0.5, 0.6358], ["Zn", "1c", 0.5, 0.5, 0.5], ["Ga", "1d", 0, 0, 0.5], ["Ga", "2g", 0, 0.5, 0.8716]], "relaxed_in": "r²SCAN", "starting_structure": "a calculated one from the Alexandria database"}, "ground_state": {"method": "r²SCAN", "program": "our DFT code", "energy_above_hull_meV_per_atom": 3, "magnetic_order": "none"}, "notes_on_the_results": {"notes": ["At Pt1, a coarser mesh of k-points changes the gradient by 10%.", "At Pt2, a coarser mesh of k-points changes the gradient by 20%.", "By Löwdin's projections, Pt1's d orbitals hold 8.98 electrons, and dxy + dx²−y² − (dxz + dyz)/2 − dz² is −0.05, with z along the axis of Vzz; Pt2's d orbitals hold 8.98 electrons, and dxy + dx²−y² − (dxz + dyz)/2 − dz² is −0.05, with z along the axis of Vzz; Pt3's d orbitals hold 9.08 electrons, and dxy + dx²−y² − (dxz + dyz)/2 − dz² is −0.05, with z along the axis of Vzz. These counts move charge from anions to cations, so they compare only between sites with like neighbours, and to about 0.03 electron. A positive imbalance makes Vzz more positive, but uneven p orbitals, which aren't counted, often outweigh it.", "The gradient at Pt1, Pt2 and Pt3 is what is left of large parts that cancel. In our repeats of gradients over 0.3 × 10²¹ V/m² that passed our other checks, our DFT code's and VASP's sizes differed by over a quarter at 3 of 36 sites of Pd and 12 of 55 of Pt.", "At La, Zn, Ga1 and Ga2, a coarser mesh of k-points may change the gradient by up to a quarter, or by 0.04 × 10²¹ V/m² where it is small.", "Where the asymmetry is near 1, Vzz's sign and axis say little."]}, "run_times": {"this_property": ["Our DFT code, r²SCAN single point with electric field gradients (10 atoms, 1,960 k-points, 800 eV cutoff): 1.9 min on 16 vCPUs (AMD EPYC).", "Our DFT code, r²SCAN single point with electric field gradients (10 atoms, 968 k-points, 800 eV cutoff): 3.1 min on 4 vCPUs (AMD EPYC).", "Our DFT code, r²SCAN single point (10 atoms, 432 k-points): 25 s on 4 vCPUs (AMD EPYC).", "Together these used 45 vCPU-minutes."]}}